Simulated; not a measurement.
{"formula": "Mn5Ga", "space_group": "Cmmm", "property": "plasma frequency and Fermi velocity", "method": {"name": "r²SCAN", "program": "The DFT code and BoltzTraP2 26.3.1", "known_error": "In our tests on 28 metals, its plasma frequencies missed the measured ones by 13% in the median and were mostly too high, most of all in the magnets Fe and FeSn, at 1.7 and 2.6 times the measured."}, "notes": ["BoltzTraP2 interpolated the bands from 3559 irreducible k-points. The sums over the Fermi surface are at 300 K, without spin–orbit coupling. The plasma frequency is Drude's, unscreened. All electrons are taken to have one mean free path λ, which isn't calculated. Correlations that make electrons heavier are left out.", "These are the figures of the magnetic order that is given, and can change much with that order.", "The remaining notes are on the crystal's structure and ground state.", "r²SCAN can give a metal moments that are too large, or that the real one lacks, and can choose the wrong order.", "r²SCAN's large moments on Mn made several metals' volumes over 5% too large in our tests."], "values": {"plasma_frequency_eV": 3.85, "rms_fermi_velocity_1e5_m_per_s": 4.08, "resistivity_times_mean_free_path_1e-16_ohm_m2": 14.2, "lowest_plasma_frequency_eV": 2.79, "highest_plasma_frequency_eV": 4.3, "resistivity_times_mean_free_path_along_best_axis_1e-16_ohm_m2": 11.3, "resistivity_times_mean_free_path_along_worst_axis_1e-16_ohm_m2": 27.4}, "structure": {"cell": {"a": 4.068, "b": 10.612, "c": 4.07}, "sites": [["Mn", "2a", 0, 0, 0], ["Mn", "4i", 0, 0.3345, 0], ["Mn", "4j", 0, 0.1685, 0.5], ["Ga", "2c", 0.5, 0, 0.5]], "relaxed_in": "r²SCAN", "starting_structure": "a calculated one from the Alexandria database"}, "ground_state": {"method": "r²SCAN", "program": "dft", "energy_above_hull_meV_per_atom": 16, "magnetic_order": "antiferromagnetic"}, "notes_on_the_results": {"notes": ["The plasma frequency is 4.30 eV along c, 4.26 along a and 2.79 along b, with a root mean square of 3.85.", "The resistivity times λ is 11.3 × 10⁻¹⁶ Ω m² along c, 11.5 along a and 27.4 along b, with a harmonic mean of 14.2."]}, "run_times": {"this_property": ["r²SCAN single point with band energies, 19 runs (12 atoms, 486 k-points, spin-polarised): from 15 s (bands at 82 k-points) to 41 s (bands at 459 k-points) on 16 vCPUs (AMD EPYC), summing to 10 min.", "BoltzTraP2, band interpolation and Boltzmann transport, 4 runs (12 atoms): from 5 s (20 bands, 82 irreducible k-points) to 16 s (22 bands, 1,375 irreducible k-points) on 4 vCPUs (Intel Xeon), summing to 32 s.", "BoltzTraP2, band interpolation and Boltzmann transport (12 atoms, 22 bands, 3,559 irreducible k-points): 65 s on 32 vCPUs (Intel Xeon).", "Together these used 3.3 vCPU-hours."]}}